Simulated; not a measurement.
{"formula": "Ti5MnSn3", "space_group": "P6_3/mcm", "property": "relaxed structure and formation energy", "method": {"name": "r²SCAN", "program": "dft", "known_error": "On magnetic metals in our tests, it missed measured formation enthalpies by 0.08 eV per atom and volumes by 2% on average. Its competing phases and elements may have used any of our builds. Put on one zero, their energies agreed within 0.13 meV per atom in nine of ten, but about one magnetic run in fifty ended in another state."}, "notes": ["A learned potential took the relaxation's first steps, and DFT finished it. No distortion of lower symmetry was looked for, except any that an order of spins or orbitals brings, so the crystal may be unstable against one.", "The values with spin–orbit coupling rest on a further run, with no atom moved and the spins started along c. All the others leave it out.", "The hull is built from a list of measured and predicted phases of these elements, in the same method. Most of those were relaxed by a learned potential and then loosely by DFT, which in a few left the potential's cell as it was.", "In our tests the cohesive energies of 22 transition metals missed by 0.4 eV per atom on average, and a compound carries its elements' errors in proportion.", "The states at the Fermi level are averaged over about 0.1 eV.", "A label such as Ti1 counts that element's sites, in the structure's order.", "Our list of phases has no other structure of this formula, so none was compared.", "The relaxed crystal is itself among the listed phases, one from the Materials Project.", "r²SCAN puts grey tin, the reference for Sn, about 0.1 eV per atom too far below white tin, the metal (against the real difference in Mehl et al., arXiv:2010.07168). So a metal's formation energy can be about 0.1 eV too high for each Sn atom, as our fit to measured intermetallics also finds, with a wide scatter. That changes its energy above the hull only where elemental Sn is a competing phase.", "r²SCAN can give a metal moments that are too large, or that the real one lacks, and can choose the wrong order."], "structure": {"cell": {"a": 8.215, "c": 5.498}, "sites": [["Ti", "4d", "1/3", "2/3", 0], ["Ti", "6g", 0.2528, 0, 0.25], ["Mn", "2b", 0, 0, 0], ["Sn", "6g", 0.609, 0, 0.25]], "relaxed_in": "r²SCAN", "before_relaxation": {"source": "a calculated one from the Materials Project", "space_group": "P6_3/mcm", "cell": {"a": 8.252, "c": 5.486}, "sites": [["Ti", "4d", "1/3", "2/3", 0], ["Ti", "6g", 0.2456, 0, 0.25], ["Mn", "2b", 0, 0, 0], ["Sn", "6g", 0.6052, 0, 0.25]]}}, "values": {"formation_energy_eV_per_atom": -0.334, "energy_above_hull_meV_per_atom": 16, "cohesive_energy_eV_per_atom": 4.38, "band_gap_eV": 0.0, "states_at_fermi_level_per_eV_per_atom": 0.82, "unenhanced_sommerfeld_coefficient_mJ_per_K2_per_mol_of_atoms": 1.93, "density_g_per_cm3": 6.72, "volume_Å3_per_atom": 17.85, "magnetic_order": "antiferromagnetic", "kind_of_order_is_decided_in_this_method": true, "net_moment_μB_per_formula_unit": 0.0, "formation_energy_with_spin_orbit_eV_per_atom": -0.335, "band_gap_with_spin_orbit_eV": 0.0, "states_at_fermi_level_with_spin_orbit_per_eV_per_atom": 0.82, "dimensions_of_bonding": 3, "is_polar": false, "nearest_neighbours_Å": {"Ti–Mn": 2.49, "Ti–Ti": 2.75, "Ti–Sn": 2.82}, "neighbours": {"Ti1": "8 Ti (2 at 2.75 and 6 at 3.41 Å) and 6 Sn at 2.88 Å", "Ti2": "2 Mn at 2.49 Å (67° apart), 5 Sn (2 at 2.82, 1 at 2.93 and 2 at 2.97 Å) and 8 Ti (4 at 3.41 and 4 at 3.45 Å)", "Mn": "6 Ti at 2.49 Å and 2 Mn at 2.75 Å", "Sn": "9 Ti at 2.82 to 2.97 Å and 2 Sn at 3.28 Å"}, "shortest_distances_of_other_pairs_Å": {"Mn–Sn": 3.49}, "lowest_mixture_of_other_formulas": [{"formula": "Ti5Sn3", "space_group": "P6_3/mcm", "share_of_atoms": 0.444, "formation_energy_eV_per_atom": -0.388, "structure_is_from": "the Materials Project"}, {"formula": "Ti2Sn", "space_group": "P6_3/mmc", "share_of_atoms": 0.333, "formation_energy_eV_per_atom": -0.382, "structure_is_from": "the Materials Project"}, {"formula": "Mn2TiSn", "space_group": "Fm-3m", "share_of_atoms": 0.222, "formation_energy_eV_per_atom": -0.228, "structure_is_by_analogy": true}], "energy_above_that_mixture_meV_per_atom": 16}, "notes_on_the_results": {"notes": ["The formation energy is relative to ω-Ti (lower in r²SCAN than its usual form), antiferromagnetic δ-Mn (lower in r²SCAN than its usual form) and grey Sn."]}, "run_times": {"relaxation_and_ground_state": ["The learned potential PET-OMat, first guess at the structure, which DFT may not use (18 atoms): 12 s on 4 vCPUs (AMD EPYC).", "r²SCAN single point, 2 runs (18 atoms, spin-polarised): 1.8 min (45 k-points) and 2.3 min (252 k-points, light settings) on 4 vCPUs (Intel Xeon 6975P-C).", "r²SCAN single point, 4 runs (spin-polarised, light settings): from 58 s (18 atoms, 175 k-points) to 4.6 min (18 atoms, 200 k-points) on 16 vCPUs, summing to 9.6 min.", "r²SCAN relaxation (18 atoms, 175 k-points, spin-polarised, 6 steps): 5 s on one H100 GPU.", "r²SCAN single point, 12 runs: from 12 s (18 atoms, 175 k-points, light settings) to 7.7 min (36 atoms, 126 k-points, spin-polarised, light settings) on 4 vCPUs, summing to 22 min.", "r²SCAN single point (36 atoms, 100 k-points, spin-polarised, light settings): 2.3 min on 16 vCPUs (Intel Xeon).", "r²SCAN single point, 2 runs (36 atoms, spin-polarised): 5 s (126 k-points, light settings) and 7 s (162 k-points) on one H100 GPU.", "r²SCAN single point, with its SCF unconverged, 2 runs (18 atoms, 175 k-points, spin-polarised, light settings): 4.8 to 7.9 min each on 4 vCPUs.", "r²SCAN single point with band energies (36 atoms, 162 k-points, bands at 100 k-points, spin-polarised): 3.0 min on 16 vCPUs (Intel Xeon).", "r²SCAN single point with density of states (36 atoms, 30 k-points, 240-point k-mesh for the density of states, spin-polarised): 2.2 min on 4 vCPUs (AMD EPYC).", "r²SCAN+SOC single point with density of states (36 atoms, 30 k-points, 240-point k-mesh for the density of states): 2.9 min on 16 vCPUs (AMD EPYC).", "Together these used 7.5 vCPU-hours and 16 s of an H100."]}}